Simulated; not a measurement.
{"formula": "CaUPd6", "space_group": "P4/mmm", "property": "orbital make-up of the electronic states", "method": {"name": "r²SCAN, with Löwdin's projections of the states", "program": "our DFT code", "known_error": "In our tests on 61 crystals, our DFT code and VASP agreed within 0.05 eV on a centre and 1 point on a share nine times in ten, but another choice of orbitals often changes a share by 10 to 60% of itself, and typically moves a centre by 0.1 eV, or by 0.3 for an early metal's d and 0.7 for a metal's p."}, "notes": ["Our DFT code projects the states on free atoms' orbitals, made orthogonal by Löwdin's method, and our own script averages over energy, so counts and shares are approximate.", "A shell's centre is the mean energy of the middle 80% of its filled states, over all its element's atoms, and its marks are the means around their 10% and 90% points. Its count includes its share of the bonds, so a formally empty shell has one too.", "Energies are from the Fermi level, and states are counted down to −12 eV, or −17 for U 6d. A shell may have gaps between its marks, so its centre is a mean and needn't be a level. Weight in a distant band can pull a mark far out, and the centre too.", "In reality the 5f states of U are much changed by spin–orbit coupling and by correlation, which are left out, so their figures are only a rough guide.", "Densities of states are of both spins, and are converged to about 5%, except beside narrow peaks and in dips. Those at the Fermi level are averaged over about 0.1 eV, so beside a steep edge they take in its tail.", "The rest of the states lies in shells that aren't named, such as most elements' outer s, or in no orbital, as between the atoms. Most metals' empty p shells aren't projected on, so their neighbours' counts and shares take in part of that weight.", "The empty d shell of Ca is projected on for the shares, and not for the counts.", "The d shells of Ca and U are wide enough to take in part of the neighbours' states, so their weight in the filled states and at the Fermi level can be too high.", "The remaining notes are on the crystal's structure and ground state.", "A partly filled 5f shell has several states in r²SCAN, and a calculation can end in one that is up to 0.1 eV per atom above the lowest, with another gap and another ranking of the magnetic orders. In our tests, r²SCAN's volumes for metals with moments on uranium ran from 4% too small to 7% too large.", "DFT can miss strong correlation in the 5f bands of uranium, so the real states at the Fermi level may be quite different.", "r²SCAN can give a metal moments that are too large, or that the real one lacks, and can choose the wrong order."], "caution": "The crystal's structure or ground state is in some doubt; see the notes after the results.", "structure": {"cell": {"a": 4.116, "c": 8.163}, "sites": [["Ca", "1a", 0, 0, 0], ["U", "1b", 0, 0, 0.5], ["Pd", "1c", 0.5, 0.5, 0], ["Pd", "1d", 0.5, 0.5, 0.5], ["Pd", "4i", 0, 0.5, 0.258]], "relaxed_in": "r²SCAN", "starting_structure": "a calculated one from the Alexandria database"}, "values": {"filled_shells": {"U 6d": {"electrons_per_atom": 2.8, "centre_eV": -3.41, "lower_mark_eV": -5.0, "upper_mark_eV": -0.8}, "U 5f": {"electrons_per_atom": 2.8, "centre_eV": -1.18, "lower_mark_eV": -3.7, "upper_mark_eV": -0.2}, "Pd 4d": {"electrons_per_atom": 9.3, "centre_eV": -2.84, "lower_mark_eV": -4.5, "upper_mark_eV": -1.2}}, "states_at_the_fermi_level_per_eV_per_atom": 0.32, "mean_states_per_eV_per_atom_in_ranges_from_the_fermi_level": {"−1.5 to 0 eV": 0.94, "−0.3 to 0 eV": 0.57, "0 to 0.3 eV": 0.28, "0 to 1.5 eV": 0.6}, "shares_at_the_fermi_level_percent": {"U 5f": 37, "Pd 4d": 17, "U 6d": 12, "Ca 3d": 6, "the rest": 28}, "states_at_the_fermi_level_per_eV_per_atom_of_its_element": {"Ca 3d": 0.15, "U 6d": 0.3, "U 5f": 0.95, "Pd 4d": 0.074}}, "ground_state": {"method": "r²SCAN", "program": "our DFT code", "energy_above_hull_meV_per_atom": 0, "magnetic_order": "antiferromagnetic"}, "notes_on_the_results": {"notes": ["Within 1.5 eV of the Fermi level the density of states, per eV and atom and averaged over about 0.1 eV, is highest (1.63) at the lower end of that range. Within 1.5 eV of the Fermi level it is lowest (0.22) at +0.35 eV.", "The remaining notes are on the crystal's structure and ground state.", "The ground state's moments on uranium are the spins alone, without the orbital moments that spin–orbit coupling brings. The real moments on uranium, and their order, may be quite different, and in many such metals they vanish."]}, "run_times": {"this_property": ["Our DFT code, r²SCAN single point with density of states, 2 runs (16 atoms, 225 k-points, 1,296-point k-mesh for the density of states, spin-polarised): 2.1 to 2.8 min each on 16 vCPUs (Intel Xeon).", "Of these, the runs added for the analysis of the shells (methods run: r²SCAN) used 44 vCPU-minutes.", "Of these, the runs added for the analysis of the Fermi level (methods run: r²SCAN) used 34 vCPU-minutes.", "A calculation may also rest on runs that weren't added for it."]}}